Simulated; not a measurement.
{"series": "Rh on C's site in different crystals", "what_changes": "the host, in order of its band gap", "about": "These values are gathered from the members' own records, and the series may have further members that aren't given here. A pair of members is compared in the methods that have both. The methods disagree on it if two put it in opposite orders, each by more than any stated margin, and it's otherwise too close to tell if one is within that margin. Signs are counted likewise. A percentage is null where the mean size is within the margin. Agreement between methods doesn't show that they're right.", "quantities": [{"quantity": "the donor level, at which it stops being positive, in eV below the conduction-band bottom", "methods_and_checks": ["Each member is one guest atom in a supercell at one k-point, corrected for the cell's size, and usually by a larger cell in r²SCAN, which in narrow gaps has four. With VASP its structures were searched for in PBEsol and relaxed in r²SCAN, with rVV10 where that is named. The hybrids HSE06 and DD-RSH-CAM, in our DFT code, start mainly from those and from each other's, and r²SCAN's levels are set against HSE06's band edges, so the three aren't independent. Spin–orbit coupling is left out. Where an element has several sites, members may be on different ones. A value that isn't settled is left out, and the members' own records have further doubts. On 104 measured levels r²SCAN was 14% of the gap off on average, which passed our mark. It missed on 3d metals on a site and in Ge. On 105 measured levels HSE06 was 13% of the gap off on average, which passed our mark. It missed on 3d metals on a site, on interstitials and in Ge. On 98 measured levels DD-RSH-CAM was 16% of the gap off on average, which passed our mark. It missed on 3d metals on a site, on interstitials, in Ge, on single acceptors, on interstitial hydrogen and on 3d metals. The tests of the method as it's run here weren't blind: the calculation, and our rules for which values count, were refined after results on those cases had been seen, though nothing was fitted to them. In earlier blind tests against measurement, all three passed our mark on hydrogen and missed it on single donors, and r²SCAN passed it on 3d metals and missed it on single acceptors. A level in the gap is never negative, so the tally of signs says nothing here."], "members": [{"member": "SiC (F-43m)", "note": "A hydrogen-like model gives it in r²SCAN and HSE06. A spread carrier makes it less sure in DD-RSH-CAM.", "r²SCAN": 0.04, "HSE06": 0.04, "DD-RSH-CAM": 0.06}, {"member": "SiC (P6_3mc)", "note": "It isn't settled in r²SCAN.", "HSE06": 0.68, "DD-RSH-CAM": 0.72}, {"member": "C (Fd-3m)", "r²SCAN": 2.23, "HSE06": 2.37, "DD-RSH-CAM": 2.44}, {"member": "Si2CN4 (Aea2)", "r²SCAN": 3.91, "HSE06": 4.11, "DD-RSH-CAM": 4.83}], "agreement": {"margin": 0.05, "all methods": {"on_each_member's_sign": {"agree": 3, "disagree": 0, "too_close_to_tell": 1}, "on_each_pair's_order": {"agree": 6, "disagree": 0}}, "DD-RSH-CAM against HSE06": {"on_each_member's_sign": {"agree": 3, "disagree": 0, "too_close_to_tell": 1}, "on_each_pair's_order": {"agree": 6, "disagree": 0}, "mean_difference": 0.212, "mean_absolute_difference_as_percent_of_the_mean_size": 11.8, "mean_absolute_difference_in_changes_between_members_as_percent_of_their_mean_size": 15.3}, "r²SCAN against HSE06": {"on_each_member's_sign": {"agree": 2, "disagree": 0, "too_close_to_tell": 1}, "on_each_pair's_order": {"agree": 3, "disagree": 0}, "mean_difference": -0.113, "mean_absolute_difference_as_percent_of_the_mean_size": 5.2, "mean_absolute_difference_in_changes_between_members_as_percent_of_their_mean_size": 4.9}}}, {"quantity": "the acceptor level, at which it turns negative, in eV above the valence-band top", "methods_and_checks": ["Each member is one guest atom in a supercell at one k-point, corrected for the cell's size, and usually by a larger cell in r²SCAN, which in narrow gaps has four. With VASP its structures were searched for in PBEsol and relaxed in r²SCAN, with rVV10 where that is named. The hybrids HSE06 and DD-RSH-CAM, in our DFT code, start mainly from those and from each other's, and r²SCAN's levels are set against HSE06's band edges, so the three aren't independent. Spin–orbit coupling is left out. Where an element has several sites, members may be on different ones. A value that isn't settled is left out, and the members' own records have further doubts. On 104 measured levels r²SCAN was 14% of the gap off on average, which passed our mark. It missed on 3d metals on a site and in Ge. On 105 measured levels HSE06 was 13% of the gap off on average, which passed our mark. It missed on 3d metals on a site, on interstitials and in Ge. On 98 measured levels DD-RSH-CAM was 16% of the gap off on average, which passed our mark. It missed on 3d metals on a site, on interstitials, in Ge, on single acceptors, on interstitial hydrogen and on 3d metals. The tests of the method as it's run here weren't blind: the calculation, and our rules for which values count, were refined after results on those cases had been seen, though nothing was fitted to them. In earlier blind tests against measurement, all three passed our mark on hydrogen and missed it on single donors, and r²SCAN passed it on 3d metals and missed it on single acceptors. A level in the gap is never negative, so the tally of signs says nothing here."], "members": [{"member": "SiC (F-43m)", "note": "None was found in each method."}, {"member": "SiC (P6_3mc)", "note": "It isn't settled in r²SCAN.", "HSE06": 2.58, "DD-RSH-CAM": 2.73}, {"member": "C (Fd-3m)", "r²SCAN": 4.34, "HSE06": 4.2, "DD-RSH-CAM": 4.38}, {"member": "Si2CN4 (Aea2)", "r²SCAN": 2.81, "HSE06": 2.9, "DD-RSH-CAM": 4.22}], "agreement": {"margin": 0.05, "all methods": {"on_each_member's_sign": {"agree": 3, "disagree": 0}, "on_each_pair's_order": {"agree": 3, "disagree": 0}}, "DD-RSH-CAM against HSE06": {"on_each_member's_sign": {"agree": 3, "disagree": 0}, "on_each_pair's_order": {"agree": 3, "disagree": 0}, "mean_difference": 0.55, "mean_absolute_difference_as_percent_of_the_mean_size": 17.0, "mean_absolute_difference_in_changes_between_members_as_percent_of_their_mean_size": 72.2}, "r²SCAN against HSE06": {"on_each_member's_sign": {"agree": 2, "disagree": 0}, "on_each_pair's_order": {"agree": 1, "disagree": 0}, "mean_difference": 0.025, "mean_absolute_difference_as_percent_of_the_mean_size": 3.2, "mean_absolute_difference_in_changes_between_members_as_percent_of_their_mean_size": 17.7}}}, {"quantity": "formation energy from the elements at 0 K, with the Fermi level in mid-gap, in eV", "methods_and_checks": ["The guest comes from its element at 0 K, and any atom that it replaces returns to its own, so no compound limits their chemical potentials. The Fermi level is in the middle of HSE06's gap, and each method has its own lowest charge there. The elements have r²SCAN's structures and magnetic orders in each method, but for weak moments and moves worth under 0.05 eV, and any change that r²SCAN found in a larger supercell is added in each. Unless it's noted otherwise, the r²SCAN and rev-vdW-DF2 values are VASP's, shifted by our DFT code's difference from it on single points in r²SCAN. The HSE06 value comes from the same code and supercells as its levels, with no dispersion forces. The rev-vdW-DF2 value comes from single points in VASP on r²SCAN's structures and spins, at each charge within 0.5 eV of the lowest in r²SCAN. HSE06's and rev-vdW-DF2's formation energies haven't been checked against measurements."], "members": [{"member": "SiC (F-43m)", "note": "HSE06's value rests on elemental Rh, and a hybrid is poorly suited to a metal with partly filled d bands.", "r²SCAN": 3.02, "HSE06": 2.77, "rev-vdW-DF2": 3.07}, {"member": "SiC (P6_3mc)", "note": "HSE06's value rests on elemental Rh, and a hybrid is poorly suited to a metal with partly filled d bands.", "HSE06": 3.23}, {"member": "C (Fd-3m)", "note": "HSE06's value rests on elemental Rh, and a hybrid is poorly suited to a metal with partly filled d bands. The shift of VASP's values is 0.27 eV downwards.", "r²SCAN": 9.67, "HSE06": 9.52, "rev-vdW-DF2": 9.9}, {"member": "Si2CN4 (Aea2)", "note": "The charge in mid-gap is −1 in r²SCAN, 0 in HSE06, −1 in rev-vdW-DF2. HSE06's value rests on elemental Rh, and a hybrid is poorly suited to a metal with partly filled d bands.", "r²SCAN": 5.44, "HSE06": 5.45, "rev-vdW-DF2": 5.36}], "agreement": {"margin": 0.1, "all methods": {"on_each_member's_sign": {"agree": 3, "disagree": 0}, "on_each_pair's_order": {"agree": 3, "disagree": 0}}, "r²SCAN against HSE06": {"on_each_member's_sign": {"agree": 3, "disagree": 0}, "on_each_pair's_order": {"agree": 3, "disagree": 0}, "mean_difference": 0.13, "mean_absolute_difference_as_percent_of_the_mean_size": 2.3, "mean_absolute_difference_in_changes_between_members_as_percent_of_their_mean_size": 3.9}, "rev-vdW-DF2 against HSE06": {"on_each_member's_sign": {"agree": 3, "disagree": 0}, "on_each_pair's_order": {"agree": 3, "disagree": 0}, "mean_difference": 0.197, "mean_absolute_difference_as_percent_of_the_mean_size": 4.3, "mean_absolute_difference_in_changes_between_members_as_percent_of_their_mean_size": 7.0}}}]}